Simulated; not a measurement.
{"formula": "Pu2(CN2)3", "space_group": "C2/m", "property": "a calculation that gave no result", "of": {"calculation": "the phonons' Boltzmann equation", "settings": {"functional": "r2SCAN", "temperature": 300, "grain": 100}}, "method": {"name": "the phonons' Boltzmann equation, for the crystal as relaxed in r²SCAN", "program": "dft"}, "notes": ["The remaining notes are on the crystal's structure and ground state.", "A partly filled 5f shell has several states in r²SCAN, and a calculation can end in one that is up to 0.1 eV per atom above the lowest, with another gap and another ranking of the magnetic orders.", "r²SCAN puts the filled 5f levels of plutonium too high and the empty ones too low, so the real gap may be much wider than r²SCAN's.", "r²SCAN can choose the wrong magnetic order, or give one to a crystal that really has none."], "caution": "The crystal's structure or ground state is in some doubt; see the notes after the results.", "structure": {"cell": {"a": 14.727, "b": 3.954, "c": 5.304, "beta": 96.78}, "sites": [["Pu", "4i", 0.1352, 0, 0.5759], ["C", "2a", 0, 0, 0], ["C", "4i", 0.3312, 0, 0.9059], ["N", "4i", 0.0112, 0, 0.2325], ["N", "4i", 0.3138, 0, 0.6714], ["N", "4i", 0.3449, 0, 0.1358]], "relaxed_in": "r²SCAN", "starting_structure": "a calculated one, made by putting other elements into a structure from the Materials Project or the Crystallography Open Database and relaxing it with the learned potential PET-OMat"}, "ground_state": {"method": "r²SCAN", "program": "dft", "energy_above_hull_meV_per_atom": 0, "magnetic_order": "antiferromagnetic", "kind_of_order_is_decided_in_this_method": false}, "notes_on_the_results": {"notes": ["The conductivity isn't settled, since in 2 of the first 2 pairs of displaced supercells the electrons settled with other magnetic moments than the crystal's at rest.", "The remaining notes are on the crystal's structure and ground state.", "The ground state's moments on plutonium are the spins alone, without the orbital moments that spin–orbit coupling brings. The real moments on plutonium, and their order, may be quite different, or they may vanish.", "The magnetic order is undecided, since the lowest states are too close to rank with confidence.", "The gap depends on the order: in r²SCAN and on the same k-points, another state, with a net moment of 10.0 μB per formula unit, has a gap that is 0.07 eV narrower."]}, "run_times": {"this_calculation": ["Drawing of randomly displaced supercells: 2 s on 4 vCPUs (AMD EPYC).", "r²SCAN single point, with its SCF unconverged, 4 runs (spin-polarised): from 7.9 min (66 atoms, 24 k-points) to 62 min (110 atoms, 18 k-points) on 16 vCPUs, summing to 2.5 h.", "r²SCAN single point, 4 runs (spin-polarised): from 47 min (66 atoms, 24 k-points) to 2.6 h (110 atoms, 18 k-points) on 32 vCPUs (Intel Xeon), summing to 6.3 h.", "Together these used 240 vCPU-hours."]}}